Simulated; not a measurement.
{"formula": "NbNiGe2", "space_group": "P4/nmm", "property": "magnetocrystalline anisotropy and orbital moments", "method": {"name": "r²SCAN with spin–orbit coupling, in the projected form, by second variation, summed by tetrahedra", "program": "dft", "known_error": "On 20 ferromagnetic metals in our tests, given their measured structures and orders, it had the measured easy direction for 16 and the anisotropy constant within a factor of two for 10, but another order can reverse its sign. r²SCAN has no unique form for spins that can tilt. On 60 random magnets with small cells, in the DFT code but with smearing, older PAW data and coarser k-meshes, the spin–orbit part in its multicollinear form, which we trust less, differed from the projected form's by a median of 21%, and had the other sign for 6. In the projected form, second variation came within 10% of self-consistent runs for 56 of the 58 of those that had both."}, "notes": ["These values belong to the calculated collinear order, which may well not be the real one, and another order would have others.", "The anisotropy is for 0 K, and includes the dipolar energy. We haven't tested the orbital moments against measurements.", "The remaining notes are on the crystal's structure and ground state.", "r²SCAN can give a metal moments that are too large, or that the real one lacks, and can choose the wrong order."], "caution": "The crystal's structure or ground state is in some doubt; see the notes after the results.", "structure": {"origin_choice": 2, "cell": {"a": 3.66, "c": 8.854}, "sites": [["Nb", "2c", 0.25, 0.25, 0.2686], ["Ni", "2a", 0.75, 0.25, 0], ["Ge", "2b", 0.75, 0.25, 0.5], ["Ge", "2c", 0.25, 0.25, 0.8304]], "relaxed_in": "r²SCAN", "starting_structure": "a calculated one from the Open Quantum Materials Database"}, "values": {"anisotropy_constant_MJ_per_m3": 0.22, "anisotropy_energy_meV_per_magnetic_atom": 0.083, "easy_axis": "c", "direction_is_clear_of_the_k_point_error": true, "orbital_moments_μB": {"spins along c": {"Nb": 0.005, "Ni": 0.037}, "spins along a": {"Nb": 0.0, "Ni": 0.023}}}, "ground_state": {"method": "r²SCAN", "program": "dft", "energy_above_hull_meV_per_atom": 23, "magnetic_order": "antiferromagnetic", "kind_of_order_is_decided_in_this_method": false}, "notes_on_the_results": {"notes": ["In the calculated order, spins are parallel out to 8.18 Å, and opposed in all of the Ni–Ni pairs at 8.85 Å and in all at 9.22 Å. The real crystal's pattern can be another.", "Spin–orbit coupling is added to the collinear state by second variation. In r²SCAN the spin moments within atomic spheres are Nb ±0.10, Ni ±0.44 μB.", "The easy axis is c. Spins at right angles to it, along a, cost 0.083 meV per magnetic atom more, so K = 0.224 MJ/m³, to within about 0.015 from the k-points and how they are summed.", "In meV per magnetic atom, the energy along a less that along c is made of +0.081 from spin–orbit coupling in second variation with smearing, +0.006 from removing the smearing and −0.004 from the dipolar fields between the atoms (without a sample's shape). Half the change in each element's spin–orbit energy is Nb +0.034, Ni +0.057, Ge −0.011. That splits what two elements cause together equally between them, and would add up to the first part if second order were exact.", "Orbital moments are means over a site's atoms, projected on orthogonalised (Löwdin) atomic orbitals, in second variation, and positive where parallel to the atom's spin.", "The dipolar part is summed over the spin density of the run without spin–orbit coupling. It leaves out each atom's field on itself, taking an atom to be all the points that lie nearest to it.", "In its projected form, r²SCAN sees the spin density only along the direction that is being tested, so a tilt of the spins away from that direction has no exchange field.", "The finest k-mesh has 1,600 points. The directions' energies are summed on it by tetrahedra, which have no smearing but converge more slowly with the k-mesh. The density, the spin and orbital moments and the elements' shares have a Gaussian smearing of 0.1 eV. The PAW data and the cutoff, of 528 eV, are the defaults of the DFT code.", "The remaining notes are on the crystal's structure and ground state.", "The magnetic order is undecided, since the lowest states are too close to rank with confidence."]}, "run_times": {"this_property": ["r²SCAN single point (16 atoms, 200 k-points, spin-polarised): 35 s on 8 vCPUs (Intel Xeon).", "NumPy and SciPy, dipolar sum over the spin density: 9 s on 8 vCPUs (Intel Xeon).", "r²SCAN single point with force-theorem magnetic anisotropy, continued from the converged state (16 atoms, 200 k-points, 1,600-point k-mesh for the non-self-consistent bands, spin-polarised): 5.1 min on 8 vCPUs (Intel Xeon).", "Together these used 47 vCPU-minutes."]}}